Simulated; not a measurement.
{"formula": "Ti2GeH", "space_group": "I4/mcm", "property": "Bader charges", "method": {"name": "r²SCAN, with Bader's analysis of the density", "program": "our DFT code", "known_error": "In our tests on over 100 crystals, our DFT code's and VASP's mean charges of an element differed by 0.01 e in the median, and by about 0.3 e at most, in perchlorates, where our DFT code's match a calculation with all the electrons."}, "notes": ["A Bader charge is not an oxidation state: in a salt it's usually smaller, and in an alloy it also counts how the atoms share the space.", "Our own script averages the atoms' charges, and gives any maximum of the density on a bond between two like atoms of a non-metal or metalloid to those atoms.", "Electrons between the atoms, as in an electride, count as an atom's unless the density has a maximum there."], "values": {"mean_charges_e": {"Ti": 1.21, "Ge": -1.6, "H": -0.82}, "mean_basin_volumes_Å3": {"Ti": 11.3, "Ge": 21.2, "H": 6.1}}, "structure": {"cell": {"a": 6.188, "c": 5.222}, "sites": [["Ti", "8h", 0.1587, 0.6587, 0], ["Ge", "4a", 0, 0, 0.25], ["H", "4b", 0, 0.5, 0.25]], "relaxed_in": "r²SCAN", "starting_structure": "a calculated one, made by putting other elements into a structure from the Materials Project or the Crystallography Open Database and relaxing it with the learned potential PET-OMat"}, "ground_state": {"method": "r²SCAN", "program": "our DFT code", "energy_above_hull_meV_per_atom": 0, "magnetic_order": "none"}, "run_times": {"this_property": ["Our DFT code, r²SCAN single point with Bader charges (8 atoms, 864 k-points): 22 s on 4 vCPUs (Intel Xeon)."]}}